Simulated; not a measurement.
{"formula": "Pd12AlBi3", "space_group": "P4/mmm", "property": "optical response and colour of a metal", "method": {"name": "r²SCAN", "program": "dft", "known_error": "In our tests on 21 metals, its reflectance near 633 nm missed the measured one by 4 percentage points in the median, but by 19 to 28 in copper, TiN and AuAl₂, and in an earlier test by 38 in VN."}, "notes": ["The spectrum is that of independent particles, without local fields or spin–orbit coupling. The free electrons' damping isn't calculated, but taken as 0.1 eV. The transitions between bands are smeared by 0.1 eV, and their lifetimes, which would smooth peaks and dips, are left out.", "A reflectance is a flat surface's at normal incidence, and the colour is that of its mirror reflection in daylight. They and ε are means over polarisations. The film is free-standing and has that mean ε, and the sunlight is AM1.5G. The sphere is far smaller than the wavelength, and a value for a range is a mean over photon energy.", "The lowest plasmon is taken as the first energy at which ε₁ rises through zero with an ε₂ under 2, or under 5 if that zero is sharp."], "structure": {"cell": {"a": 4.058, "c": 16.074}, "sites": [["Pd", "1a", 0, 0, 0], ["Pd", "1b", 0, 0, 0.5], ["Pd", "2g", 0, 0, 0.2449], ["Pd", "4i", 0, 0.5, 0.1123], ["Pd", "4i", 0, 0.5, 0.3714], ["Al", "1c", 0.5, 0.5, 0], ["Bi", "1d", 0.5, 0.5, 0.5], ["Bi", "2h", 0.5, 0.5, 0.2389]], "relaxed_in": "r²SCAN", "starting_structure": "a calculated one from the Alexandria database"}, "values": {"unscreened_plasma_energy_of_free_electrons_eV": 3.13, "least_unscreened_plasma_energy_over_polarisations_eV": 2.44, "polarisation_of_plasmon_and_onset": "across c", "lowest_plasmon_eV": null, "interband_onset_eV": null, "reflectance_percent": {"450 nm": 65, "550 nm": 66, "633 nm": 65, "650 nm": 65}, "permittivity_at_633_nm": {"ε1": -4.3, "ε2": 37}, "interband_ε2": {"0.5 eV": 34, "0.75 eV": 33, "1 eV": 44, "1.25 eV": 37, "1.5 eV": 37, "2 eV": 36, "3 eV": 12, "5 eV": 7.0}, "plasmonic_quality_−ε1/ε2_at_633_nm": 0.11, "colour_CIELAB": {"L*": 85, "a*": -1, "b*": 1, "C*": 1}, "sunlight_absorbed_by_an_opaque_piece_percent": 37, "daylight_through_a_10_nm_film_percent": 14, "width_of_hyperbolic_range_eV": 0.0, "absorption_of_a_small_sphere_in_water_um2_per_um3": {"400 to 700 nm": 12, "700 to 1350 nm": 3.3}, "mean_interband_ε2_from_800_to_2500_nm": 37}, "ground_state": {"method": "r²SCAN", "program": "dft", "energy_above_hull_meV_per_atom": 16, "magnetic_order": "none"}, "notes_on_the_results": {"notes": ["The free electrons' plasma energy is 3.13 eV (3.4 across c and 2.4 along c). The plasmon is given for light polarised across c, where the crystal conducts best. That polarisation's ε₁ first rises through zero at 0.61 eV, but with an ε₂ of 34 that is too damped to count as a plasmon. That polarisation has no plasmon up to 24 eV.", "Up to 8 eV, the mean ε₂ of the transitions between bands has a local peak of 44 at 1.0 eV. For light polarised across c, the ε₂ of the transitions between bands is already over 1 at 0.3 eV, the lowest energy that is looked at, so no onset is given.", "The absorption of a small sphere of it in water has no strong, clear peak between 0.5 and 5 eV, but rises to 68 μm² per μm³ by 5 eV. The sphere's plasmon needs ε₁ near −3.5 and a small ε₂.", "From 7.35 eV to 7.59 eV, ε₁ is negative for one polarisation and positive for another, and that is the widest of several such stretches. But to count as hyperbolic it has to be larger in size than ε₂ in both, and no such range is 0.05 eV wide. Within that stretch it comes nearest at 7.50 eV, where ε is −0.11 + 3.3i across c and 0.10 + 3.4i along c."]}, "run_times": {"this_property": ["r²SCAN single point with independent-particle optics (16 atoms, 256 k-points, 128-point k-mesh for the optics, 276 bands, k·p interpolation between the k-points): 4.4 min on 4 vCPUs (AMD EPYC)."]}}